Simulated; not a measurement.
{"material": "amorphous Ge₂₃Te₆₆Se₁₁", "nominal_atomic_percent": {"Ge": 23.0, "Se": 11.0, "Te": 66.0}, "how_its_cells_were_made": "A learned potential (a NEP) cooled 6 melts of about 100 atoms (starting temperature 1200 K) at 0.7 K/ps, under 0.3 GPa, and another, PET-MAD, annealed them. VASP, in r²SCAN+rVV10 without spin, then relaxed each glass's atoms and volume at 0 K. The melts were cooled under a load, which was chosen to bring six trial glasses near their measured densities. So fast a quench leaves more disorder than a real glass has, and the composition may really crystallise or unmix.", "cell": "Number 5 of 6. One cell's values scatter about the glass's.", "atoms_in_the_cell": {"Ge": 23, "Se": 11, "Te": 66}, "structure": {"method": "A learned potential's quench, last relaxed in r²SCAN+rVV10 by our DFT code.", "cubic_cell_side_angstrom": 15.185, "positions_angstrom": {"Ge": [[10.2, 8.83, 13.27], [4.72, 1.84, 0.43], [10.07, 5.79, 0.19], [1.89, 0.36, 13.14], [11.82, 1.68, 8.37], [7.7, 10.07, 1.93], [11.89, 13.96, 9.78], [2.12, 12.13, 11.68], [13.87, 11.04, 2.95], [10.26, 13.2, 1.08], [8.71, 4.33, 8.87], [3.11, 1.8, 5.1], [9.56, 14.61, 12.53], [13.64, 1.74, 1.25], [3.46, 10.64, 1.73], [9.56, 8.21, 9.49], [5.52, 14.85, 13.03], [6.25, 5.25, 6.03], [11.26, 2.61, 13.45], [5.98, 2.04, 7.81], [9.53, 10.89, 0.39], [4.56, 13.96, 6.6], [2.38, 7.88, 3.41]], "Se": [[10.2, 15.09, 8.52], [8.91, 6.86, 13.61], [10.13, 1.55, 11.63], [6.24, 1.78, 13.76], [11.36, 9.37, 0.11], [9.25, 14.88, 14.88], [4.79, 4.1, 7.54], [8.75, 10.76, 13.32], [11.18, 13.0, 11.87], [4.19, 0.54, 8.19], [3.65, 15.03, 11.58]], "Te": [[3.67, 8.11, 1.09], [5.76, 10.07, 10.11], [0.07, 9.78, 1.09], [6.8, 7.62, 1.79], [0.38, 3.42, 7.93], [11.96, 1.94, 5.78], [13.13, 8.36, 7.97], [12.45, 5.02, 3.27], [0.13, 13.68, 12.63], [13.74, 0.62, 9.81], [13.04, 4.49, 6.0], [9.21, 3.36, 14.87], [11.24, 4.02, 9.46], [7.41, 3.63, 2.56], [0.25, 6.87, 9.21], [3.51, 11.85, 7.72], [5.21, 4.93, 3.67], [0.77, 2.43, 3.73], [7.66, 1.15, 6.0], [2.34, 6.28, 11.54], [11.64, 8.63, 11.09], [7.78, 6.42, 10.12], [11.47, 2.63, 2.5], [0.82, 1.09, 6.43], [0.21, 6.63, 2.64], [7.28, 13.85, 11.34], [5.63, 5.48, 14.01], [13.03, 13.39, 6.14], [8.16, 10.11, 4.48], [14.61, 15.1, 2.85], [6.18, 12.54, 14.0], [9.07, 14.02, 3.24], [3.17, 8.86, 12.36], [3.74, 7.76, 7.46], [8.39, 10.58, 9.47], [2.83, 10.34, 4.26], [10.3, 11.9, 4.54], [12.27, 4.8, 12.44], [2.87, 0.01, 0.37], [9.33, 6.64, 2.57], [10.62, 7.48, 7.22], [12.65, 5.88, 14.98], [0.01, 12.01, 5.04], [2.58, 6.23, 5.47], [5.76, 11.99, 1.69], [8.64, 4.25, 6.19], [4.74, 4.85, 11.47], [7.28, 2.44, 10.01], [12.21, 9.22, 3.85], [12.46, 11.83, 8.4], [6.29, 7.82, 6.47], [3.29, 14.37, 4.37], [1.01, 2.78, 12.67], [12.98, 13.01, 1.28], [14.25, 7.72, 5.03], [5.93, 8.6, 12.5], [1.66, 11.86, 0.23], [6.0, 1.22, 2.6], [3.69, 4.26, 0.37], [7.1, 13.62, 6.52], [2.14, 3.08, 10.14], [0.79, 9.6, 9.2], [1.47, 13.03, 9.17], [0.38, 3.38, 0.86], [0.1, 10.16, 11.8], [12.9, 0.71, 14.2]]}}, "density": {"method": "The volume that VASP's r²SCAN+rVV10 gave after the learned potential's quench.", "known_error": "It was about 4% under the measured density in 32 chalcogenide glasses and films.", "g_per_cm3": 5.2}, "thermal_conductivity": {"method": "Calculated by the harmonic theory of Allen and Feldman, in r²SCAN+rVV10 without spin, by our plane-wave PAW DFT code. That relaxed the cell's atoms again at its volume, to 0.003 eV/Å, and found its force constants by perturbation theory, at 300 eV and Γ. They were interpolated to 4×4×4 wavevectors. The long-ranged forces of the Born charges are left out in this cell, and the levels there are smeared by 0.05 eV. A mode's diffusivity sums its couplings to the others by the heat flux, and we gave that sum's delta function a Gaussian's standard deviation of 0.28 meV, which is four spacings of the lower half of the modes. The modes have Bose–Einstein statistics, and the structure is frozen at every temperature. Anharmonicity, the long free paths of sound waves, any electrons' heat and a film's interfaces are left out.", "known_error": "It usually reads low, and it failed its check on changes. For about 35 chalcogenide glasses and films at room temperature, it gave a median of about 0.75 of the measured value, and 0.6 to 1.15 for eight in ten. Most bulk selenides read about 0.7, as did Ge₂Sb₂Te₅, the best-measured film, while one laboratory's films and two Te-rich glasses mostly read high. It followed the changes among bulk Ge–Ga–Se glasses, but among like tellurides it did worse than assuming none. Other temperatures are unchecked, and many such glasses soften or crystallise below 600 K.", "at_300_k_w_per_m_k": 0.117, "along_x_y_and_z_at_300_k_w_per_m_k": [0.114, 0.119, 0.117], "by_temperature_w_per_m_k": {"100 K": 0.11, "150 K": 0.114, "200 K": 0.116, "250 K": 0.116, "300 K": 0.117, "400 K": 0.117, "500 K": 0.117, "600 K": 0.117}, "notes_on_the_results": {"cautions": ["Its response to a field was very uneven, or off by over 10% by the program's estimate, so it was run again without the field."]}}, "run_times": ["r²SCAN+rVV10 relaxation, perturbation theory with a field and Allen–Feldman sums in our DFT code (100 atoms): 4,174 s on 16 vCPUs (AMD EPYC).", "r²SCAN+rVV10 relaxation, perturbation theory and Allen–Feldman sums in our DFT code (100 atoms): 2,750 s on 16 vCPUs (AMD EPYC)."]}